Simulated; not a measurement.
{"formula": "Sc4Ag3", "space_group": "I4/mmm", "property": "plasma frequency and Fermi velocity", "method": {"name": "r²SCAN", "program": "The DFT code and BoltzTraP2 26.3.1", "known_error": "In our tests on 28 metals, its plasma frequencies missed the measured ones by 13% in the median and were mostly too high, most of all in the magnets Fe and FeSn, at 1.7 and 2.6 times the measured."}, "notes": ["BoltzTraP2 interpolated the bands from 354 irreducible k-points. The sums over the Fermi surface are at 300 K, without spin–orbit coupling. The plasma frequency is Drude's, unscreened. All electrons are taken to have one mean free path λ, which isn't calculated. Correlations that make electrons heavier are left out.", "These are the figures of the magnetic order that is given, and can change much with that order.", "The remaining notes are on the crystal's structure and ground state.", "r²SCAN can give a metal moments that are too large, or that the real one lacks, and can choose the wrong order."], "caution": "The crystal's structure or ground state is in some doubt; see the notes after the results.", "values": {"plasma_frequency_eV": 3.53, "rms_fermi_velocity_1e5_m_per_s": 4.23, "resistivity_times_mean_free_path_1e-16_ohm_m2": 18.1, "lowest_plasma_frequency_eV": 2.17, "highest_plasma_frequency_eV": 4.04, "resistivity_times_mean_free_path_along_best_axis_1e-16_ohm_m2": 13.8, "resistivity_times_mean_free_path_along_worst_axis_1e-16_ohm_m2": 47.3, "spin_polarisation_of_current_percent": -19}, "structure": {"cell": {"a": 3.487, "c": 23.963}, "sites": [["Sc", "4e", 0, 0, 0.1566], ["Sc", "4e", 0, 0, 0.4301], ["Ag", "2a", 0, 0, 0], ["Ag", "4e", 0, 0, 0.2825]], "relaxed_in": "r²SCAN", "starting_structure": "a calculated one from the Alexandria database"}, "ground_state": {"method": "r²SCAN", "program": "dft", "energy_above_hull_meV_per_atom": 47, "magnetic_order": "ferromagnetic", "kind_of_order_is_decided_in_this_method": false}, "notes_on_the_results": {"notes": ["The plasma frequency is 4.04 eV in the ab plane and 2.17 along c, with a root mean square of 3.53.", "The resistivity times λ is 13.8 × 10⁻¹⁶ Ω m² in the ab plane and 47.3 along c, with a harmonic mean of 18.1.", "The mean plasma frequency is 2.24 eV for the majority spin and 2.72 eV for the minority spin, which add in squares. In these sums the two spins have 0.35 and 0.20 states per eV and atom, with root-mean-square velocities of 3.36 and 5.43 × 10⁵ m/s. With one relaxation time, the current's spin polarisation is 19%, in favour of the minority spin.", "The remaining notes are on the crystal's structure and ground state.", "The magnetic order is undecided, since the lowest states are too close to rank with confidence."]}, "run_times": {"this_property": ["r²SCAN single point with band energies, 5 runs (7 atoms, 784 k-points, spin-polarised): from 15 s (bands at 157 k-points) to 22 s (bands at 320 k-points) on 16 vCPUs (AMD EPYC), summing to 96 s.", "BoltzTraP2, band interpolation and Boltzmann transport, 3 runs (7 atoms): from 5 s (9 bands, 63 irreducible k-points) to 6 s (10 bands, 354 irreducible k-points) on 4 vCPUs (AMD EPYC), summing to 16 s.", "Together these used 27 vCPU-minutes."]}}